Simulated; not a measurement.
{"formula": "Li2LaPuSe4", "space_group": "P2/m", "property": "refractive index and optical absorption", "method": {"name": "r²SCAN+rVV10 by independent particles, moved to HSE06's gap, without excitons, local fields, phonons or spin–orbit coupling", "program": "dft", "known_error": "We have no test on magnets, and in our tests on 54 other crystals with direct gaps over 1.2 eV, it missed the refractive index measured below the gap by 3% on average."}, "notes": ["Spin–orbit coupling, which is left out, splits a partly filled f shell, and may change the gap and this spectrum markedly.", "The onsets share the error of HSE06's gap. We have no test on such magnets, and in our tests on four magnetic dioxides of actinides HSE06 missed the measured gap by 0.3 eV on average.", "The remaining notes are on the crystal's structure and ground state.", "A partly filled 5f shell has several states in r²SCAN, and a calculation can end in one that is up to 0.1 eV per atom above the lowest, with another gap and another ranking of the magnetic orders.", "r²SCAN puts the filled 5f levels of plutonium too high and the empty ones too low, so the real gap may be much wider than r²SCAN's.", "With spin–orbit coupling a gap in r²SCAN+rVV10 is usually too narrow, so it needn't be nearer the real one than the gap without.", "r²SCAN+rVV10 can choose the wrong magnetic order, or give one to a crystal that really has none."], "caution": "Some of these results are doubtful; see the notes after them.", "values": {"refractive_index_at_long_wavelengths": 2.44, "electronic_permittivity": 5.95, "refractive_index_at_589_nm": 2.64, "refractive_index_at_589_nm_by_polarisation": {"nearly perpendicular to the bc plane": 2.47, "at 10° from c": 2.67, "along b": 2.79}, "birefringence_at_long_wavelengths": 0.177, "birefringence_at_589_nm": 0.326, "abbe_number": null, "onset_of_direct_absorption_at_1_per_μm_eV": 2.35, "onset_above_band_gap_eV": 0.15, "onset_of_direct_absorption_at_10_per_μm_eV": 2.48, "direct_absorption_at_589_nm_per_μm": 0, "efficiency_of_an_ideal_solar_cell_0.5_μm_thick_by_direct_absorption_percent": 15.0}, "structure": {"cell": {"a": 6.87, "b": 4.214, "c": 7.325, "beta": 110.67}, "sites": [["Li", "1a", 0, 0, 0], ["Li", "1f", 0, 0.5, 0.5], ["La", "1e", 0.5, 0.5, 0], ["Pu", "1g", 0.5, 0, 0.5], ["Se", "2m", 0.2386, 0, 0.7407], ["Se", "2n", 0.2423, 0.5, 0.2538]], "relaxed_in": "r²SCAN+rVV10", "starting_structure": "a calculated one from the Alexandria database"}, "ground_state": {"method": "r²SCAN+rVV10", "program": "dft", "energy_above_hull_meV_per_atom": 28, "magnetic_order": "antiferromagnetic", "kind_of_order_is_decided_in_this_method": false}, "notes_on_the_results": {"notes": ["Every transition is moved up by 1.30 eV, which makes the least direct gap 2.20 eV, as in HSE06. That is also its band gap. The spectrum's run in the DFT code moved the transitions up by 1.20 eV, and our own script moved them from there to HSE06's direct gap, keeping their dipoles and finding the change in ε₁ by the Kramers–Kronig relation.", "The transition across r²SCAN+rVV10's least direct gap is forbidden or nearly so: its Kane energy 2|p|²/m is under 0.01 eV. No transition at that point up to 3.0 eV higher has a mean Kane energy of 1 eV.", "Some polarisation reaches 1 per μm at 2.29 eV, and at 2.84 eV all of them do, a spread of 0.55 eV. The first polarisation lies nearly perpendicular to the bc plane and the last at 7° from a, 36° apart.", "Up to 9 eV, the mean ε₂, smoothed by 0.1 eV, has peaks of 1.7 at 2.5 eV, 6.4 at 6.0 eV and 9.8 at 7.7 eV.", "The mean index rises by 0.0160 from 656 to 486 nm, for an Abbe number of 102.9, which doesn't count, since the crystal absorbs at or near those wavelengths.", "The mean indices, the absorption, its onsets and the efficiency are from n and k averaged over the three principal polarisations, whose permittivities are the eigenvalues of the complex tensor. The electronic permittivity is the mean of those eigenvalues in the static limit, and so needn't be the mean index squared.", "Sunlight (AM1.5G) offers 10.6 mA/cm² above the band gap of 2.20 eV, of which a film 500 nm thick on a mirror, with no reflection at its front, absorbs 8.6. With only the radiative loss of a perfect absorber with that gap, a film's efficiency would be 15.0%. That is as uncertain as the absorption near the edge.", "The shift exceeds the gap that it corrects, so the strength of the absorption near the edge is uncertain. Where that absorption is strong, the index is uncertain too, even at long wavelengths. In a magnet one shift for all transitions is crude, and those within an ion's own shell, which colour many such crystals, are missing. With Pu, spin–orbit coupling could lower the edge by anything from almost nothing to about 1.2 eV, and no value from this spectrum is corrected for that. If p, d or f levels of Pu form a band edge, spin–orbit coupling mixes them, which can brighten a weak or forbidden transition, though not one that parity forbids, and can shrink the spread between polarisations. r²SCAN+rVV10 misplaces the f levels of La and Pu, so the transitions from or to them are unreliable.", "The HSE06 gap to which the spectrum is moved is itself unsure. Another state of the electrons lies only 0.8 meV per atom above the one that is taken, and has a gap of about 2.0 eV, so the shift hangs on a very small difference in energy.", "The remaining notes are on the crystal's structure and ground state.", "The ground state's moments on plutonium are the spins alone, without the orbital moments that spin–orbit coupling brings. The real moments on plutonium, and their order, may be quite different, or they may vanish.", "The magnetic order is undecided, since the lowest states are too close to rank with confidence.", "The gap depends on the order: in r²SCAN+rVV10 and on the same k-points, another state, with a net moment of 5.0 μB per formula unit, has a gap that is 0.18 eV narrower."]}, "run_times": {"this_property": ["HSE06 single point with band energies (16 atoms, 30 k-points, bands at 8 k-points, spin-polarised): 24 min on 16 vCPUs (Intel Xeon).", "HSE06 single point with band energies (16 atoms, 30 k-points, bands at 8 k-points, spin-polarised): 9.8 min on 32 vCPUs (Intel Xeon).", "PBEsol+U single point, 2 runs (16 atoms, 8 k-points, spin-polarised): 15 to 46 s each on 4 vCPUs (Intel Xeon).", "PBEsol+U search for the lowest filling of the orbitals (16 atoms, 8 k-points, spin-polarised, light settings): 2.1 min on 4 vCPUs (Intel Xeon).", "r²SCAN+rVV10 single point with independent-particle optics, 2 runs (16 atoms, 100 k-points, spin-polarised): 2.0 min (1 k-point for the optics, 72 empty bands) and 49 min (121 empty bands, k·p interpolation between the k-points) on 16 vCPUs (Intel Xeon).", "Together these used 25 vCPU-hours.", "Of these, the runs added for an absorption spectrum (methods run: r²SCAN+rVV10) used 14 vCPU-hours.", "A calculation may also rest on runs that weren't added for it."]}}